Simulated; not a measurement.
{"formula": "CaLaCrSnO6", "space_group": "Pc", "property": "magnetic ordering temperature, exchange couplings and magnons", "method": {"name": "r²SCAN+U (U = 1 eV on Cr) fit to collinear orders' energies, with a classical Monte Carlo", "program": "The DFT code and UppASD 6.0.2", "known_error": "On oxides and fluorides with a U it was mostly too low, and came within a quarter of the measured ordering temperature for 7 of 9 in our first test but only 1 of 11 in a second, where it gave 0.1 to 2 times the measured one, and it was far too high for a ferromagnetic iodide."}, "notes": ["The couplings are from the energies of collinear orders, with the relaxed crystal held. 21 runs were made, in cells of up to 40 atoms. The k-meshes have 16 to 36 points.", "The Curie–Weiss temperature is much rougher than an ordering temperature, and can have the wrong sign where couplings compete.", "A coupling's neighbours are the number of such pairs that an atom of its first site has, on average.", "With the same couplings, quantum spins S would have mean-field and Curie–Weiss temperatures (S + 1)/S times as large as these classical ones.", "With a U the couplings and magnons may still be too strong. Classical spins order too low, which can hide that in the temperature.", "The values leave out spin–orbit coupling.", "The remaining notes are on the crystal's structure and ground state.", "In our tests on oxides, the gap in r²SCAN with a U missed measured ones by 0.5 eV on average, and was about as often too wide as too narrow.", "r²SCAN+U can choose the wrong magnetic order, or give one to a crystal that really has none."], "values": {"curie_temperature_K": 9.3, "mean_field_temperature_K": 12, "curie_weiss_temperature_K": 12, "model_keeps_the_order": true, "magnon_bandwidth_meV": 3.3, "spin_wave_stiffness_meV_Å2": 9.9, "exchange_stiffness_pJ_per_m": 0.1, "mean_spins_with_what_they_induce_μB": {"Cr": 3.0}, "chief_couplings": [{"pair": "Cr–Cr", "distance_Å": 5.53, "neighbours": 2, "J_meV": 0.31}, {"pair": "Cr–Cr", "distance_Å": 5.57, "neighbours": 6, "J_meV": 0.35}, {"pair": "Cr–Cr", "distance_Å": 5.57, "neighbours": 2, "J_meV": 0.18}, {"pair": "Cr–Cr", "distance_Å": 5.62, "neighbours": 2, "J_meV": 0.09}, {"pair": "Cr–Cr", "distance_Å": 7.86, "neighbours": 2, "J_meV": -0.02}, {"pair": "Cr–Cr", "distance_Å": 7.88, "neighbours": 2, "J_meV": -0.06}]}, "structure": {"cell": {"a": 5.531, "b": 5.615, "c": 9.597, "beta": 124.97}, "sites": [["Ca", "2a", 0, 0.2024, 0], ["La", "2a", 0.4782, 0.287, 0.4991], ["Cr", "2a", 0.2375, 0.2501, 0.7501], ["Sn", "2a", 0.7362, 0.2501, 0.2484], ["O", "2a", 0.0748, 0.035, 0.294], ["O", "2a", 0.3906, 0.4597, 0.2013], ["O", "2a", 0.4785, 0.0417, 0.7052], ["O", "2a", 0.5758, 0.2722, 0.9956], ["O", "2a", 0.909, 0.2225, 0.5031], ["O", "2a", 0.9938, 0.4536, 0.7973]], "relaxed_in": "r²SCAN+U (U = 1 eV on Cr)", "starting_structure": "a calculated one from the Alexandria database"}, "ground_state": {"method": "r²SCAN+U", "program": "dft", "energy_above_hull_meV_per_atom": 33, "magnetic_order": "ferromagnetic"}, "notes_on_the_results": {"notes": ["They are fitted to E = −Σ J e·e over pairs of unit vectors, so a positive J favours parallel spins. There are 8 couplings, out to 7.9 Å, which take in those of longer bonds. The fit misses the energies by 0.00 meV per spin, where those energies span 2.5 meV per spin.", "All of one atom's couplings add up to: Cr +3.12 meV.", "In the model this order is stable against every small turn, so no spiral, canting or other order lies lower.", "The magnons are from linear spin-wave theory without anisotropy. Their stiffness is the geometric mean of three principal values that run from 7.2 to 13 meV Å².", "The remaining notes are on the crystal's structure and ground state.", "The gap depends on the magnetic order: on the k-points of the final runs in r²SCAN+U, an order with opposed spins at +1.3 meV per Cr has a gap about 0.3 eV wider than the given order's."]}, "run_times": {"this_property": ["r²SCAN+U single point, 20 runs (spin-polarised): from 17 s (40 atoms, 16 k-points) to 37 s (40 atoms, 18 k-points) on 16 vCPUs, summing to 7.4 min.", "r²SCAN+U single point (20 atoms, 36 k-points, spin-polarised): 36 s on 4 vCPUs (AMD EPYC).", "UppASD, classical Heisenberg Monte Carlo temperature scan with the model's ground state and spin waves (2 spins and 16 couplings per cell, supercells of some thousands of spins): 27 s on 16 vCPUs (AMD EPYC).", "Together these used 2.1 vCPU-hours."]}}